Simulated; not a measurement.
{"formula": "In3PS3", "space_group": "Pmn2_1", "property": "lattice thermal conductivity", "of": {"temperature_K": 300}, "method": {"name": "the phonons' Boltzmann equation with three-phonon, four-phonon and isotope scattering, and wave-like tunnelling between branches, on forces from r²SCAN+rVV10", "program": "The DFT code, phono3py 4.13 and FourPhonon 1.3, with our own scripts for the force constants", "known_error": "In our test of r²SCAN near 300 K on 44 crystals that are bonded in three dimensions, it lay typically 13% above single crystals' measured values and 50% above polycrystals', and one in ten was off by a factor of 2."}, "notes": ["The crystal is taken as perfectly ordered, and any mixing of its elements on one kind of site, as in a solid solution, would usually lower the conductivity, and greatly if their masses differ widely.", "The conductivity is a mean over directions, for the perfect lattice as it is at 0 K, whether or not that survives to this temperature.", "The force constants were fitted to the forces in 100 randomly displaced supercells, with Born charges found by perturbation theory with r²SCAN.", "The strongest bonds set the cubic forces' share, which says little of a loosely held atom.", "The carriers' medians are weighted by the heat that each mode carries, and that of the free path needn't be the product of the other two. These medians follow whichever modes still carry the heat, so more scattering can raise them.", "The carriers' speed along a direction is only its part that way, and the figures that name no direction are of the mean.", "Branches are counted from the lowest at each wavevector.", "The phonons' mesh has 495 wavevectors, and a listed mode's share of the heat is that of all its equivalent wavevectors together. The modes nearest Γ also stand for the longer waves that the mesh misses, so their shares, and those of the lowest frequencies, depend on the mesh. The four-phonon rates are sampled at random, so the lifetime and share of a mode that is scattered mostly that way can be far off.", "Tunnelling between branches is in the conductivity, and is left out of the shares of the heat and of the medians.", "An element's sites are numbered in the order in which the structure lists them.", "Wavevectors q are in the reciprocal axes of the conventional cell.", "The remaining notes are on the crystal's structure and ground state.", "The gap in r²SCAN+rVV10 is typically 20 to 30% too narrow, by our tests."], "caution": "Some of these results are doubtful; see the notes after them.", "structure": {"cell": {"a": 4.019, "b": 16.034, "c": 5.698}, "sites": [["In", "2a", 0, 0.066, 0], ["In", "2a", 0, 0.5662, 0.013], ["In", "2a", 0, 0.7998, 0.0094], ["P", "2a", 0, 0.9324, 0.764], ["S", "2a", 0, 0.2002, 0.7792], ["S", "2a", 0, 0.4331, 0.7818], ["S", "2a", 0, 0.6824, 0.7483]], "relaxed_in": "r²SCAN+rVV10", "starting_structure": "a calculated one, made by putting other elements into a structure from the Materials Project or the Crystallography Open Database and relaxing it with the learned potential PET-OMat"}, "values": {"conductivity_W_per_m_K": 3.4, "conductivity_by_axis_W_per_m_K": {"a": 6.0, "b": 1.6, "c": 2.5}, "isotopically_pure_conductivity_W_per_m_K": 3.4, "conductivity_in_100_nm_grains_W_per_m_K": 2.4, "conductivity_by_axis_within_one_100_nm_grain_W_per_m_K": {"a": 4.5, "b": 1.1, "c": 1.7}, "frequency_below_which_heat_is_carried_in_100_nm_grains_cm-1": {"50%": 50, "90%": 99}, "percent_of_heat_by_the_lowest_three_branches_in_100_nm_grains": 40, "lattice_thermal_diffusivity_mm2_per_s": 2.3, "isochoric_heat_capacity_MJ_per_m3_K": 1.44, "heat_carriers": {"median_free_path_nm": 29, "median_speed_km_per_s": 1.7, "median_lifetime_ps": 18, "percent_of_heat_capacity_that_carries_half_the_heat": 2.6}, "heat_carriers_along_the_best_direction": {"median_speed_km_per_s": 1.5, "median_lifetime_ps": 16, "percent_of_heat_capacity_that_carries_half_the_heat": 2.3}, "heat_carriers_along_the_worst_direction": {"median_speed_km_per_s": 1.3, "median_lifetime_ps": 23, "percent_of_heat_capacity_that_carries_half_the_heat": 0.4}, "frequency_below_which_heat_is_carried_cm-1": {"50%": 43, "90%": 89}, "percent_of_heat_by_frequency_cm-1": {"0 to 20": 15, "20 to 40": 32, "40 to 60": 25, "60 to 80": 14, "80 to 100": 7, "100 to 120": 1, "120 to 140": 1, "over 140": 4}, "percent_of_heat_by_branch": {"1": 19, "2": 16, "3": 13, "4": 11, "5": 9, "6": 3, "7 to 42": 29}, "modes_that_carry_the_most_heat": [{"branch": 1, "at": "q = (1/15, 1/3, 1/11)", "equivalent_wavevectors": 8, "frequency_cm-1": 16, "speed_km_per_s": 1.9, "lifetime_ps": 58, "percent_of_heat": 1.7}, {"branch": 4, "at": "q = (1/15, 1/3, 1/11)", "equivalent_wavevectors": 8, "frequency_cm-1": 31, "speed_km_per_s": 2.8, "lifetime_ps": 33, "percent_of_heat": 1.6}, {"branch": 2, "at": "q = (1/15, 0, 0)", "equivalent_wavevectors": 2, "frequency_cm-1": 14, "speed_km_per_s": 2.6, "lifetime_ps": 96, "percent_of_heat": 1.5}, {"branch": 2, "at": "q = (1/15, 1/3, 0)", "equivalent_wavevectors": 4, "frequency_cm-1": 22, "speed_km_per_s": 2.3, "lifetime_ps": 55, "percent_of_heat": 1.5}, {"branch": 2, "at": "q = (1/15, 0, 1/11)", "equivalent_wavevectors": 4, "frequency_cm-1": 14, "speed_km_per_s": 1.9, "lifetime_ps": 100, "percent_of_heat": 1.5}, {"branch": 5, "at": "q = (1/15, 1/3, 1/11)", "equivalent_wavevectors": 8, "frequency_cm-1": 34, "speed_km_per_s": 2.6, "lifetime_ps": 25, "percent_of_heat": 1.4}, {"branch": 3, "at": "q = (0, 0, 1/11)", "equivalent_wavevectors": 2, "frequency_cm-1": 16, "speed_km_per_s": 3.0, "lifetime_ps": 69, "percent_of_heat": 1.4}, {"branch": 3, "at": "q = (1/15, 1/3, 0)", "equivalent_wavevectors": 4, "frequency_cm-1": 26, "speed_km_per_s": 3.6, "lifetime_ps": 33, "percent_of_heat": 1.4}], "heat_capacity_weighted_anharmonic_linewidth_percent_of_frequency": 1.8, "cubic_forces_at_classical_thermal_displacements_percent_of_harmonic": 19, "four_phonon_percent_of_heat_carrying_phonons_scattering": 30, "tunnelling_percent_of_conductivity": 3}, "ground_state": {"method": "r²SCAN+rVV10", "program": "dft", "energy_above_hull_meV_per_atom": 59, "magnetic_order": "none"}, "notes_on_the_results": {"notes": ["The conductivity would be 83% higher without four-phonon scattering, and 4% lower in the relaxation-time approximation. The rise without four-phonon scattering is more than those collisions' share suggests, partly since it rests on modes with little other scattering, which are sampled coarsely.", "Our own correction for the longest sound waves, which phono3py's mesh samples poorly, gives 7% of the conductivity.", "The grains' walls are taken to scatter every phonon. The conductivity in grains includes 0.11 W/(m K) of tunnelling, which was calculated again with the walls' scattering added to the modes' widths. The values by axis within one grain include tunnelling.", "Tunnelling isn't calculated again for the mean values without four-phonon scattering and with one isotope of each element, but is held at 0.11 W/(m K).", "By the fitted force constants, the lowest optical mode at Γ is 15 cm⁻¹, moving the atoms mostly along a, with 79% of its kinetic energy on In (51% on In2 and 16% on In1) and 17% on S (13% on S2); and the lowest mode of the waves that double the cell, at q = (0, 1/2, 0), is 4 cm⁻¹, moving the atoms mostly along a, with 76% of its kinetic energy on In (39% on In1 and 37% on In3), 14% on S (10% on S1) and 10% on P. Under 40 cm⁻¹ the fit can be off by tens of cm⁻¹, and can hide a weak instability. A mode can be low because its atoms are heavy, so these shares needn't show which atom is held most loosely.", "In its harmonic spectrum, by frozen waves, a mode at Γ or on the zone's boundary is too soft, beside the calculation's noise, to be sure of its frequency or that it's real."]}, "run_times": {"this_property": ["Drawing of randomly displaced supercells: 1 s on 4 vCPUs (AMD EPYC).", "r²SCAN+rVV10 single point, 104 runs: from 6 s (42 atoms, 4 k-points) to 40 s (70 atoms, 12 k-points) on 16 vCPUs, summing to 21 min.", "r²SCAN DFPT permittivity and Born charges with their ground state (14 atoms, 60 k-points, 324-point k-mesh for the density and further k-points of its own for the field's response): 98 s on 16 vCPUs (AMD EPYC).", "phono3py and FourPhonon, phonon Boltzmann transport with three-phonon scattering and randomly sampled four-phonon processes, after a fit of force constants to given forces (14 atoms, 495 three-phonon q-points): 4.0 min on 16 vCPUs (AMD EPYC).", "Together these used 7.0 vCPU-hours."]}}